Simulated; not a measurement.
{"formula": "YTaO4", "space_group": "P2/c", "property": "electric field gradients and quadrupole couplings", "method": {"name": "r²SCAN", "program": "dft", "known_error": "In our tests on 74 crystals, 83 quadrupole couplings of various elements lay typically 10% from the measured ones, and within 25% four times in five, though small ones can be far off."}, "notes": ["The gradients are for atoms at rest. Vzz is the tensor's principal value of largest size. A coupling is the size of eQVzz/h, for the isotope's tabulated quadrupole moment Q (Stone, IAEA, INDC(NDS)-0833, 2021). A site's number counts its element's sites in the structure's order.", "Spin–orbit coupling is left out, which can move the gradients at and beside Ta. In our tests it moved some heavy elements' by next to nothing, and Bi's in Bi₂Se₃ by over half.", "The remaining notes are on the crystal's structure and ground state.", "In a wide-gap oxide of Ti, V, Nb, Ta, Mo or W, the gap in r²SCAN is typically 0 to 15% below the measured edge of absorption, by our tests."], "caution": "Some of these results are doubtful; see the notes after them.", "values": {"sites": {"Y": {"Vzz_1e21_V_per_m2": -4.36, "asymmetry": 0.23}, "Ta": {"Vzz_1e21_V_per_m2": -29.5, "asymmetry": 0.2, "isotope": "181Ta", "quadrupole_coupling_size_MHz": 2260, "highest_NQR_line_MHz": 482}, "O1": {"Vzz_1e21_V_per_m2": -1.0, "asymmetry": 0.96, "Vzz_axis": "at 65° to its shortest bond (to Ta)", "isotope": "17O", "quadrupole_coupling_size_MHz": 0.621, "highest_NQR_line_MHz": 0.165}, "O2": {"Vzz_1e21_V_per_m2": 1.68, "asymmetry": 0.96, "Vzz_axis": "at 33° to its shortest bond (to Ta)", "isotope": "17O", "quadrupole_coupling_size_MHz": 1.04, "highest_NQR_line_MHz": 0.276}}}, "structure": {"cell": {"a": 5.115, "b": 5.459, "c": 5.305, "beta": 96.47}, "sites": [["Y", "2e", 0, 0.2339, 0.25], ["Ta", "2f", 0.5, 0.6947, 0.25], ["O", "4g", 0.2513, 0.0841, 0.5994], ["O", "4g", 0.2683, 0.4367, 0.9925]], "relaxed_in": "r²SCAN", "starting_structure": "a measured one from the Crystallography Open Database"}, "ground_state": {"method": "r²SCAN", "program": "dft", "energy_above_hull_meV_per_atom": 0, "magnetic_order": "none"}, "notes_on_the_results": {"notes": ["By Löwdin's projections, O1's p orbital along the axis of Vzz holds 1.67 electrons, and the two across it 1.64 each on average; O2's p orbital along the axis of Vzz holds 1.64 electrons, and the two across it 1.69 each on average. These counts move charge from anions to cations, so they compare only between sites with like neighbours, and to about 0.03 electron. So small an imbalance says little about the gradient.", "Where the asymmetry is near 1, Vzz's sign and axis say little."]}, "run_times": {"this_property": ["r²SCAN single point with electric field gradients (12 atoms, 280 k-points): 16 s on 4 vCPUs (Intel Xeon).", "r²SCAN single point (12 atoms, 280 k-points): 25 s on 4 vCPUs (Intel Xeon).", "Together these used 2.7 vCPU-minutes."]}}